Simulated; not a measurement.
{"material": "A free film of monoclinic (P2₁/c) ZrO2 with (-111) faces, 6 layers of cations thick, at its crystal's own lattice, bare, doped with 1 × (2 Ga for Zr and 1 O vacancy) in the cell", "series": ["A free film of monoclinic (P2₁/c) ZrO2 with (-111) faces, 6 layers of cations thick, at its crystal's own lattice, bare, doped with 1 × (a dopant's neutral group) in the cell. What changes is the dopant.", "A free film of a compound in the phase monoclinic (P2₁/c) with (-111) faces, 6 layers of cations thick, at its crystal's own lattice, bare, doped with 1 × (2 Ga for the host's cation and 1 O vacancy) in the cell. What changes is the compound.", "A free film of ZrO2, 6 layers of cations thick, with 4 in each, at its crystal's own lattice, doped with 1 × (2 Ga for Zr and 1 O vacancy) in the cell. What changes is the phase and its face."], "method": "Plane-wave PAW DFT in VASP 6.6.1, with static nuclei and a 600 eV cutoff, on a neutral periodic film of Zr22Ga2O47 with 14 Å of vacuum and a dipole correction. It was cut from the crystal's r²SCAN+rVV10 structure (indexed on a cell of 5.130, 5.234 and 5.291 Å at 90.0°, 99.1° and 90.0°), with a face of 6.760 × 7.328 Å at 63.6°. Energies are on a 1×2 k-mesh that is shifted off Γ. Levels are on a 2×2 one with Γ, which can miss a band's edge, and so are HSE06's energies, as differences from r²SCAN+rVV10's. One-shot HSE06 is HSE06's energy and levels on r²SCAN+rVV10's orbitals, without self-consistency. There is no vibrational energy, substrate or electrode. The cell has 24 cation sites, 4 in each layer, so the dopants aren't dilute. At each depth the learned potential PET-MAD, with an electrostatic term of ours, searched their sites and surroundings, from the undoped film's r²SCAN+rVV10 structure. The dopants stay in the named layers of cations, or for an anion beside them, and anything that only balances their charge may lie about a layer further. The middle is only 2 layers under a face's, so it isn't the bulk. It is both central layers, which dopants may share, so the sign of the vacuum's step there can depend on which the search took. r²SCAN+rVV10 relaxed the lowest few, with every atom free and steps from PET-MAD, and the other functionals' values are single points on the lowest that keeps the phase, or failing that the lowest. For the solution energy the undoped film takes up 2 cations of β-Ga2O3 and gives off 2 cations of monoclinic ZrO2. By our own mark, a doped film keeps its phase if the bonds of the half of its cations that lie furthest from the dopants are, as vectors, within 0.16 Å of the undoped film's on average.", "known_errors": ["r²SCAN+rVV10's segregation energies, against 4 estimated from annealed surfaces (Y in ZrO2 and Al2O3, Ca in MgO and Mg in Al2O3): 143% off on average (our mark is 50%), and 3 are too large in size; 4 of 4 have the right sign. This missed our marks. Their trends across dopants, and the solution energies, are unchecked.", "The crystals' ionisation energies in HSE06, one-shot or self-consistent, against 9 from photoemission on oxides and GaN: 7% off on average (our mark is 10%), and 3 are too large in size; the changes between them are 71% off (mark 50%), and 24 of 27 go the right way. This missed our marks.", "A search with twice the effort, from another seed, found a lower form, by over 0.05 eV a cell, in 3 of 35 of the dopants' depths that keep their phase. The largest gain was 1.05 eV a cell, or 70% of their mean solution energy.", "In PBEsol, Quantum ESPRESSO's energies for each area differ from VASP's by 1.1% on average, in 82 of our bare films.", "On average over the 319 of our bare ZrO2 films that had both, one-shot HSE06 differs from self-consistent HSE06 by 0.2% in the energy for each area, +0.05 eV (+0.6%) in the ionisation energy and +0.12 eV (+2.4%) in the gap.", "A dopant's own empty level may be further off. One-shot gaps are wider than self-consistent ones by 10% in TiO2, 32% in CeO2, and within 5% of them in our other compounds that had both.", "A doped film often has several nearly tied forms, and which is lowest can change the vacuum's step by 1 eV, or as much as its whole size."], "doubts": ["Some of these results are doubtful; see the notes after them."], "thickness_at_the_crystal's_density_nm": 1.9, "segregation_energy_eV_per_Ga": {"about": "The film's energy with the dopants there, over that with them in its middle.", "in the top layer": {"r²SCAN+rVV10": -0.745, "r²SCAN": -0.695, "PBEsol": -0.708, "LDA": -0.782, "one-shot HSE06": -0.704, "methods_agree_on_the_sign": "yes"}, "in the second layer": {"r²SCAN+rVV10": -0.354, "r²SCAN": -0.285, "PBEsol": -0.293, "LDA": -0.393, "one-shot HSE06": -0.261, "methods_agree_on_the_sign": "yes"}}, "about_the_edges": "Against the vacuum beside each face. The film's own edges are its last filled and first empty levels, wherever in the film they lie.", "the_undoped_film's_own_edges_eV": {"r²SCAN+rVV10": {"top": {"ionisation_energy": 6.85, "electron_affinity": 2.96}, "bottom": {"ionisation_energy": 6.85, "electron_affinity": 2.95}, "gap": 3.89}, "one-shot HSE06": {"top": {"ionisation_energy": 7.6, "electron_affinity": 2.52}, "bottom": {"ionisation_energy": 7.59, "electron_affinity": 2.52}, "gap": 5.08}}, "about_the_sites": "Coordinations are Hoppe's effective ones, with their weighted bond lengths, and charges are Bader's. A vacancy's place is the undoped film's O site that is left over when the others are paired with the doped film's anions. Those often move so that two or more sites share the vacancy, and another of them, a few Å away, could then as well have been given.", "with_the_dopants": {"in the top layer": {"search": "PET-MAD relaxed 867 starts, of which 0 left the phase, and r²SCAN+rVV10 relaxed 3. Of PET-MAD's starts, 7 came from the forms that like dopants or hosts take. The others ended +0.03 and +0.03 eV from this one.", "r²SCAN+rVV10_change_in_the_bonds_far_from_them_A": 0.05, "that_change_in_each_layer_from_the_top_A": [0.64, 0.26, 0.14, 0.08, 0.05, 0.04], "solution_energy_eV_per_Ga": {"r²SCAN+rVV10": 0.586, "r²SCAN": 0.577, "PBEsol": 0.515, "LDA": 0.531, "one-shot HSE06": 0.547, "methods_agree_on_the_sign": "yes"}, "change_from_the_undoped_film_in_the_top's_vacuum_over_the_bottom's_eV": {"r²SCAN+rVV10": 0.27, "r²SCAN": 0.27, "PBEsol": 0.25, "LDA": 0.26}, "the_film's_own_edges_eV": {"r²SCAN+rVV10": {"top": {"ionisation_energy": 7.11, "electron_affinity": 3.14}, "bottom": {"ionisation_energy": 6.84, "electron_affinity": 2.87}, "gap": 3.97}, "one-shot HSE06": {"top": {"ionisation_energy": 7.86, "electron_affinity": 2.69}, "bottom": {"ionisation_energy": 7.59, "electron_affinity": 2.42}, "gap": 5.17}}, "r²SCAN+rVV10_sites": [{"what": "Ga", "depth_under_the_top_layer_A": 0.2, "coordination": 4.1, "bond_A": 1.929, "bader_charge_e": 1.91}, {"what": "Ga", "depth_under_the_top_layer_A": 0.31, "distances_to_those_before_A": [3.21], "coordination": 4.5, "bond_A": 1.935, "bader_charge_e": 1.94}, {"what": "O vacancy", "depth_under_the_top_layer_A": -1.45, "distances_to_those_before_A": [2.27, 2.74]}]}, "in the second layer": {"search": "PET-MAD relaxed 805 starts, of which 0 left the phase, and r²SCAN+rVV10 relaxed 4. Of PET-MAD's starts, 9 came from the forms that like dopants or hosts take. DFT was given 1 of its starts since a like film or a separate search had ended in that form. The others ended +0.10, +0.15 and +0.22 eV from this one.", "r²SCAN+rVV10_change_in_the_bonds_far_from_them_A": 0.08, "that_change_in_each_layer_from_the_top_A": [0.92, 0.57, 0.23, 0.13, 0.07, 0.05], "solution_energy_eV_per_Ga": {"r²SCAN+rVV10": 0.977, "r²SCAN": 0.987, "PBEsol": 0.929, "LDA": 0.921, "one-shot HSE06": 0.989, "methods_agree_on_the_sign": "yes"}, "change_from_the_undoped_film_in_the_top's_vacuum_over_the_bottom's_eV": {"r²SCAN+rVV10": -0.08, "r²SCAN": -0.08, "PBEsol": -0.08, "LDA": -0.08}, "the_film's_own_edges_eV": {"r²SCAN+rVV10": {"top": {"ionisation_energy": 6.76, "electron_affinity": 2.76}, "bottom": {"ionisation_energy": 6.84, "electron_affinity": 2.84}, "gap": 4.0}, "one-shot HSE06": {"top": {"ionisation_energy": 7.51, "electron_affinity": 2.31}, "bottom": {"ionisation_energy": 7.59, "electron_affinity": 2.39}, "gap": 5.2}}, "r²SCAN+rVV10_sites": [{"what": "Ga", "depth_under_the_top_layer_A": 2.78, "coordination": 5.0, "bond_A": 1.951, "bader_charge_e": 1.99}, {"what": "Ga", "depth_under_the_top_layer_A": 2.95, "distances_to_those_before_A": [3.14], "coordination": 4.3, "bond_A": 1.889, "bader_charge_e": 1.96}, {"what": "O vacancy", "depth_under_the_top_layer_A": -0.68, "distances_to_those_before_A": [4.93, 4.69]}]}, "in the middle": {"search": "PET-MAD relaxed 876 starts, of which 15 left the phase, and r²SCAN+rVV10 relaxed 5. Of PET-MAD's starts, 9 came from the forms that like dopants or hosts take. The others ended +0.06, +0.06, +0.18 and +0.20 eV from this one.", "r²SCAN+rVV10_change_in_the_bonds_far_from_them_A": 0.07, "that_change_in_each_layer_from_the_top_A": [0.04, 0.05, 0.09, 0.55, 0.22, 0.14], "solution_energy_eV_per_Ga": {"r²SCAN+rVV10": 1.33, "r²SCAN": 1.272, "PBEsol": 1.223, "LDA": 1.314, "one-shot HSE06": 1.251, "methods_agree_on_the_sign": "yes"}, "change_from_the_undoped_film_in_the_top's_vacuum_over_the_bottom's_eV": {"r²SCAN+rVV10": -0.1, "r²SCAN": -0.1, "PBEsol": -0.09, "LDA": -0.08}, "the_film's_own_edges_eV": {"r²SCAN+rVV10": {"top": {"ionisation_energy": 6.78, "electron_affinity": 2.92}, "bottom": {"ionisation_energy": 6.88, "electron_affinity": 3.01}, "gap": 3.86}, "one-shot HSE06": {"top": {"ionisation_energy": 7.53, "electron_affinity": 2.45}, "bottom": {"ionisation_energy": 7.63, "electron_affinity": 2.55}, "gap": 5.08}}, "r²SCAN+rVV10_sites": [{"what": "Ga", "depth_under_the_top_layer_A": 9.79, "coordination": 4.9, "bond_A": 1.951, "bader_charge_e": 1.95}, {"what": "Ga", "depth_under_the_top_layer_A": 9.5, "distances_to_those_before_A": [3.47], "coordination": 4.3, "bond_A": 1.919, "bader_charge_e": 1.94}, {"what": "O vacancy", "depth_under_the_top_layer_A": 9.67, "distances_to_those_before_A": [2.46, 2.21]}]}}, "r²SCAN+rVV10_structure_with_the_dopants_in_the_top_layer": {"cell_A": [[6.76, 0.0, 0.0], [3.255, 6.566, 0.0], [0.0, 0.0, 32.1]], "fractional_positions": {"O": "0.4219 0.4059 0.7824; 0.8408 0.9618 0.7588; 0.8310 0.5274 0.7562; 0.0856 0.1414 0.7549; 0.4826 0.1831 0.7212; 0.1153 0.6485 0.7199; 0.4473 0.7885 0.7186; 0.7630 0.2782 0.6884; 0.7210 0.8562 0.6755; 0.1438 0.3540 0.6755; 0.1196 0.9091 0.6652; 0.3910 0.5202 0.6481; 0.7947 0.5466 0.6288; 0.3588 0.0515 0.6258; 0.7521 0.1358 0.6141; 0.0692 0.6435 0.5906; 0.4469 0.7319 0.5793; 0.0107 0.2488 0.5750; 0.4166 0.2785 0.5545; 0.6868 0.8957 0.5524; 0.0951 0.9249 0.5307; 0.6566 0.4409 0.5262; 0.0286 0.5438 0.5149; 0.3771 0.0027 0.4919; 0.7469 0.1050 0.4805; 0.3094 0.6246 0.4759; 0.9871 0.2723 0.4565; 0.7137 0.6520 0.4514; 0.3943 0.2994 0.4326; 0.9557 0.8172 0.4271; 0.3211 0.9296 0.4153; 0.6813 0.3672 0.3931; 0.0512 0.4743 0.3819; 0.6088 0.0000 0.3764; 0.2915 0.6437 0.3595; 0.0149 0.0251 0.3508; 0.7004 0.6718 0.3340; 0.2564 0.1929 0.3274; 0.6195 0.2983 0.3154; 0.9945 0.7325 0.2951; 0.3551 0.8513 0.2845; 0.9093 0.3755 0.2788; 0.5828 0.0200 0.2517; 0.3163 0.3853 0.2481; 0.0184 0.0500 0.2344; 0.5531 0.5594 0.2313; 0.9333 0.6892 0.2176", "Zr": "0.7137 0.2805 0.7513; 0.1873 0.3747 0.7484; 0.5082 0.2142 0.6600; 0.0376 0.6532 0.6541; 0.4788 0.7557 0.6527; 0.9943 0.2073 0.6412; 0.8073 0.5912 0.5634; 0.3360 0.0339 0.5550; 0.7714 0.1351 0.5503; 0.2946 0.5852 0.5427; 0.1095 0.9641 0.4641; 0.6343 0.4104 0.4564; 0.0689 0.5121 0.4519; 0.5927 0.9600 0.4431; 0.4093 0.3364 0.3661; 0.9354 0.7843 0.3576; 0.3750 0.8798 0.3517; 0.8923 0.3366 0.3444; 0.2323 0.1541 0.2624; 0.7214 0.7058 0.2619; 0.6725 0.2625 0.2538; 0.1855 0.7071 0.2453", "Ga": "0.7180 0.7975 0.7358; 0.1417 0.8874 0.7324"}}, "notes_on_the_results": {"doubts": ["With the host's own atoms put back, the film with the dopants in the second layer relaxes in PET-MAD to 1.97 eV over the undoped film, so its values probably include a lasting rearrangement of the host.", "With the dopants in the second layer, the O vacancy has ended at or partly at the top face, so the values there include its own segregation."]}, "run_times": ["a crystal's r²SCAN+rVV10 relaxation in VASP, with steps from PET-MAD, 2 runs (10 to 12 atoms): 274 to 542 s each on 16 vCPUs (AMD EPYC).", "a search of the faces with the learned potential PET-MAD, 2 runs (72 atoms): 107 to 313 s each on 16 vCPUs (Intel Xeon).", "a film's r²SCAN+rVV10 relaxation in VASP, with steps from PET-MAD, 13 runs (71 to 72 atoms): 894 to 1,864 s each on 16 vCPUs (AMD EPYC, Intel Xeon).", "a search of the dopants' sites with the learned potential PET-MAD, 12 runs (71 atoms): 260 to 770 s each on 32 vCPUs (AMD EPYC, Intel Xeon).", "a search of the dopants' sites with the learned potential PET-MAD, 5 runs (71 atoms): 29 to 121 s each on 8 vCPUs (AMD EPYC, Intel Xeon).", "a film's single points in VASP, in r²SCAN+rVV10, r²SCAN, PBEsol and the LDA, with Bader's charges by critic2, 4 runs (71 to 72 atoms): 1,437 to 2,719 s each on 16 vCPUs (AMD EPYC, Intel Xeon).", "a film's one-shot HSE06 single point in VASP, after one in r²SCAN+rVV10, 4 runs (71 to 72 atoms): 1,053 to 2,225 s each on 32 vCPUs (Intel Xeon).", "a crystal's single points in VASP, in r²SCAN+rVV10, r²SCAN, PBEsol and the LDA, with Bader's charges by critic2 (12 atoms): 253 s on 8 vCPUs (AMD EPYC).", "a crystal's one-shot HSE06 single point in VASP, after one in r²SCAN+rVV10, 3 runs (10 to 12 atoms): 197 to 276 s each on 8 vCPUs (AMD EPYC).", "a crystal's single points in VASP, in r²SCAN+rVV10, r²SCAN, PBEsol and the LDA, with Bader's charges by critic2, 2 runs (10 to 12 atoms): 179 to 196 s each on 16 vCPUs (AMD EPYC)."]}